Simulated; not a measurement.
{"formula": "La2Si4CN6", "space_group": "Pnma", "property": "infrared spectrum", "method": {"name": "r²SCAN, from the harmonic vibrations at Γ and the Born charges", "program": "dft", "known_error": "In our tests of r²SCAN on 200 measured infrared and Raman lines of 41 crystals, half of the frequencies were within 1.6% and nine in ten within 7%, soft ones worst, but no intensity was compared with a measurement."}, "notes": ["By symmetry, the optical modes are 23Ag + 16B1g + 23B2g + 16B3g, seen in Raman spectra alone; 22B1u + 15B2u + 22B3u, seen in infrared spectra alone; and 16Au, seen in neither.", "Only a few kinds of bond are examined in naming a mode's motion, so it may also stretch others.", "The lines are at their harmonic, transverse frequencies, and a negative one is imaginary. Stability away from Γ wasn't calculated. Intensities are areas, averaged over directions and for a mole of the formula as it's written. A relative one has the largest as 100, and is null where symmetry forbids the line. Brackets give the direction of the field that is absorbed. Only the main shares of the kinetic energy are given.", "The remaining notes are on the crystal's structure and ground state.", "The gap in r²SCAN is typically 20 to 30% too narrow, by our tests."], "caution": "Some of these results are doubtful; see the notes after them.", "values": {"infrared_active_lines": 59, "strongest_line_cm-1": null, "as_calculated_for_the_unstable_structure": {"strongest_line_cm-1": 727, "its_intensity_km_per_mol": 2723, "total_intensity_km_per_mol": 18018, "highest_polar_longitudinal_frequency_cm-1": 1028, "lines": [{"frequency_cm-1": -91, "symmetry": "B3g", "relative_intensity": null, "raman_active": true, "kinetic_energy": "N 74%, La 18%"}, {"frequency_cm-1": -75, "symmetry": "B2u (∥ b)", "relative_intensity": 6, "raman_active": false, "kinetic_energy": "N 63%, La 28%"}, {"frequency_cm-1": 42, "symmetry": "Au", "relative_intensity": null, "raman_active": false, "kinetic_energy": "La 88%"}, {"frequency_cm-1": 63, "symmetry": "B1g", "relative_intensity": null, "raman_active": true, "kinetic_energy": "La 76%, N 21%"}, {"frequency_cm-1": 76, "symmetry": "Ag", "relative_intensity": null, "raman_active": true, "kinetic_energy": "La 84%"}, {"frequency_cm-1": 84, "symmetry": "B2g", "relative_intensity": null, "raman_active": true, "kinetic_energy": "La 96%"}, {"frequency_cm-1": 89, "symmetry": "B1u (∥ c)", "relative_intensity": 0, "raman_active": false, "kinetic_energy": "La 92%"}, {"frequency_cm-1": 89, "symmetry": "Au", "relative_intensity": null, "raman_active": false, "kinetic_energy": "La 91%"}, {"frequency_cm-1": 95, "symmetry": "B2u (∥ b)", "relative_intensity": 0, "raman_active": false, "kinetic_energy": "La 74%, N 21%"}, {"frequency_cm-1": 101, "symmetry": "B3u (∥ a)", "relative_intensity": 0, "raman_active": false, "kinetic_energy": "La 96%"}, {"frequency_cm-1": 109, "symmetry": "B3g", "relative_intensity": null, "raman_active": true, "kinetic_energy": "La 77%, N 17%"}, {"frequency_cm-1": 111, "symmetry": "Ag", "relative_intensity": null, "raman_active": true, "kinetic_energy": "La 93%"}, {"frequency_cm-1": 123, "symmetry": "Ag", "relative_intensity": null, "raman_active": true, "kinetic_energy": "La 79%"}, {"frequency_cm-1": 127, "symmetry": "B1g", "relative_intensity": null, "raman_active": true, "kinetic_energy": "La 72%, N 16%"}, {"frequency_cm-1": 132, "symmetry": "B3g", "relative_intensity": null, "raman_active": true, "kinetic_energy": "La 93%"}, {"frequency_cm-1": 133, "symmetry": "B1u (∥ c)", "relative_intensity": 1, "raman_active": false, "kinetic_energy": "La 95%"}, {"frequency_cm-1": 138, "symmetry": "B2g", "relative_intensity": null, "raman_active": true, "kinetic_energy": "La 97%"}, {"frequency_cm-1": 138, "symmetry": "B3u (∥ a)", "relative_intensity": 0, "raman_active": false, "kinetic_energy": "La 94%"}, {"frequency_cm-1": 140, "symmetry": "Au", "relative_intensity": null, "raman_active": false, "kinetic_energy": "N 70%, Si 17%"}, {"frequency_cm-1": 142, "symmetry": "B2g", "relative_intensity": null, "raman_active": true, "kinetic_energy": "La 99%"}, {"frequency_cm-1": 149, "symmetry": "B3u (∥ a)", "relative_intensity": 12, "raman_active": false, "kinetic_energy": "La 63%, Si 19%, N 15%"}, {"frequency_cm-1": 150, "symmetry": "B2u (∥ b)", "relative_intensity": 16, "raman_active": false, "kinetic_energy": "La 37%, N 31%, Si 28%"}, {"frequency_cm-1": 153, "symmetry": "B2g", "relative_intensity": null, "raman_active": true, "kinetic_energy": "La 94%"}, {"frequency_cm-1": 156, "symmetry": "Ag", "relative_intensity": null, "raman_active": true, "kinetic_energy": "La 93%"}, {"frequency_cm-1": 158, "symmetry": "B1g", "relative_intensity": null, "raman_active": true, "kinetic_energy": "N 50%, Si 36%"}, {"frequency_cm-1": 171, "symmetry": "B1u (∥ c)", "relative_intensity": 7, "raman_active": false, "kinetic_energy": "La 81%"}, {"frequency_cm-1": 171, "symmetry": "B1g", "relative_intensity": null, "raman_active": true, "kinetic_energy": "N 53%, La 35%"}, {"frequency_cm-1": 173, "symmetry": "B3g", "relative_intensity": null, "raman_active": true, "kinetic_energy": "Si 51%, N 39%"}, {"frequency_cm-1": 176, "symmetry": "Ag", "relative_intensity": null, "raman_active": true, "kinetic_energy": "Si 48%, N 45%"}, {"frequency_cm-1": 177, "symmetry": "B1u (∥ c)", "relative_intensity": 14, "raman_active": false, "kinetic_energy": "La 58%, Si 23%, N 17%"}, {"frequency_cm-1": 189, "symmetry": "B3u (∥ a)", "relative_intensity": 8, "raman_active": false, "kinetic_energy": "La 71%"}, {"frequency_cm-1": 199, "symmetry": "Ag", "relative_intensity": null, "raman_active": true, "kinetic_energy": "Si 46%, N 29%, La 16%"}, {"frequency_cm-1": 212, "symmetry": "Au", "relative_intensity": null, "raman_active": false, "kinetic_energy": "N 61%, Si 33%"}, {"frequency_cm-1": 216, "symmetry": "Ag", "relative_intensity": null, "raman_active": true, "kinetic_energy": "N 43%, Si 31%, La 23%"}, {"frequency_cm-1": 223, "symmetry": "B1u (∥ c)", "relative_intensity": 2, "raman_active": false, "kinetic_energy": "N 77%, Si 18%"}, {"frequency_cm-1": 235, "symmetry": "B3g", "relative_intensity": null, "raman_active": true, "kinetic_energy": "N 58%, Si 39%"}, {"frequency_cm-1": 257, "symmetry": "B2g", "relative_intensity": null, "raman_active": true, "kinetic_energy": "N 73%, Si 24%"}, {"frequency_cm-1": 259, "symmetry": "B1u (∥ c)", "relative_intensity": 2, "raman_active": false, "kinetic_energy": "N 62%, Si 34%"}, {"frequency_cm-1": 268, "symmetry": "B3u (∥ a)", "relative_intensity": 0, "raman_active": false, "kinetic_energy": "N 79%, Si 16%"}, {"frequency_cm-1": 269, "symmetry": "Au", "relative_intensity": null, "raman_active": false, "kinetic_energy": "N 51%, Si 45%"}, {"frequency_cm-1": 271, "symmetry": "B2u (∥ b)", "relative_intensity": 2, "raman_active": false, "kinetic_energy": "N 67%, Si 31%"}, {"frequency_cm-1": 273, "symmetry": "B2g", "relative_intensity": null, "raman_active": true, "kinetic_energy": "Si 55%, N 42%"}, {"frequency_cm-1": 276, "symmetry": "B3u (∥ a)", "relative_intensity": 0, "raman_active": false, "kinetic_energy": "N 53%, Si 39%"}, {"frequency_cm-1": 277, "symmetry": "B1g", "relative_intensity": null, "raman_active": true, "kinetic_energy": "N 67%, Si 31%"}, {"frequency_cm-1": 297, "symmetry": "Au", "relative_intensity": null, "raman_active": false, "kinetic_energy": "N 64%, Si 33%"}, {"frequency_cm-1": 304, "symmetry": "B1g", "relative_intensity": null, "raman_active": true, "kinetic_energy": "N 61%, Si 35%"}, {"frequency_cm-1": 308, "symmetry": "B2g", "relative_intensity": null, "raman_active": true, "kinetic_energy": "Si 49%, N 48%"}, {"frequency_cm-1": 322, "symmetry": "Ag", "relative_intensity": null, "raman_active": true, "kinetic_energy": "N 53%, Si 40%"}, {"frequency_cm-1": 322, "symmetry": "B2u (∥ b)", "relative_intensity": 3, "raman_active": false, "kinetic_energy": "N 67%, Si 32%"}, {"frequency_cm-1": 325, "symmetry": "B3g", "relative_intensity": null, "raman_active": true, "kinetic_energy": "N 58%, Si 39%"}, {"frequency_cm-1": 328, "symmetry": "B3u (∥ a)", "relative_intensity": 0, "raman_active": false, "kinetic_energy": "Si 66%, N 29%"}, {"frequency_cm-1": 334, "symmetry": "Au", "relative_intensity": null, "raman_active": false, "kinetic_energy": "Si 53%, N 42%"}, {"frequency_cm-1": 354, "symmetry": "B2g", "relative_intensity": null, "raman_active": true, "kinetic_energy": "Si 68%, N 28%"}, {"frequency_cm-1": 363, "symmetry": "B1u (∥ c)", "relative_intensity": 17, "raman_active": false, "kinetic_energy": "Si 50%, N 48%"}, {"frequency_cm-1": 365, "symmetry": "B3g", "relative_intensity": null, "raman_active": true, "kinetic_energy": "Si 53%, N 46%"}, {"frequency_cm-1": 366, "symmetry": "B2u (∥ b)", "relative_intensity": 24, "raman_active": false, "kinetic_energy": "N 55%, Si 40%"}, {"frequency_cm-1": 376, "symmetry": "B3g", "relative_intensity": null, "raman_active": true, "kinetic_energy": "N 50%, Si 44%"}, {"frequency_cm-1": 378, "symmetry": "Au", "relative_intensity": null, "raman_active": false, "kinetic_energy": "Si 50%, N 49%"}, {"frequency_cm-1": 378, "symmetry": "B2u (∥ b)", "relative_intensity": 0, "raman_active": false, "kinetic_energy": "Si 67%, N 32%"}, {"frequency_cm-1": 380, "symmetry": "B1g", "relative_intensity": null, "raman_active": true, "kinetic_energy": "Si 59%, N 39%"}, {"frequency_cm-1": 385, "symmetry": "B1g", "relative_intensity": null, "raman_active": true, "kinetic_energy": "Si 59%, N 37%"}, {"frequency_cm-1": 389, "symmetry": "B1u (∥ c)", "relative_intensity": 14, "raman_active": false, "kinetic_energy": "Si 49%, N 45%"}, {"frequency_cm-1": 390, "symmetry": "Ag", "relative_intensity": null, "raman_active": true, "kinetic_energy": "N 55%, Si 42%"}, {"frequency_cm-1": 393, "symmetry": "B3u (∥ a)", "relative_intensity": 16, "raman_active": false, "kinetic_energy": "N 58%, Si 39%"}, {"frequency_cm-1": 395, "symmetry": "B2g", "relative_intensity": null, "raman_active": true, "kinetic_energy": "Si 67%, N 29%"}, {"frequency_cm-1": 417, "symmetry": "B1u (∥ c)", "relative_intensity": 0, "raman_active": false, "kinetic_energy": "Si 70%"}, {"frequency_cm-1": 417, "symmetry": "Au", "relative_intensity": null, "raman_active": false, "kinetic_energy": "N 57%, Si 42%"}, {"frequency_cm-1": 423, "symmetry": "B2g", "relative_intensity": null, "raman_active": true, "kinetic_energy": "Si 54%, N 36%"}, {"frequency_cm-1": 430, "symmetry": "B3g", "relative_intensity": null, "raman_active": true, "kinetic_energy": "N 60%, Si 39%"}, {"frequency_cm-1": 430, "symmetry": "B2u (∥ b)", "relative_intensity": 0, "raman_active": false, "kinetic_energy": "N 54%, Si 46%"}, {"frequency_cm-1": 431, "symmetry": "B1g", "relative_intensity": null, "raman_active": true, "kinetic_energy": "N 56%, Si 43%"}, {"frequency_cm-1": 437, "symmetry": "B3u (∥ a)", "relative_intensity": 3, "raman_active": false, "kinetic_energy": "N 49%, Si 48%"}, {"frequency_cm-1": 442, "symmetry": "Ag", "relative_intensity": null, "raman_active": true, "kinetic_energy": "N 50%, Si 47%"}, {"frequency_cm-1": 443, "symmetry": "B1u (∥ c)", "relative_intensity": 5, "raman_active": false, "kinetic_energy": "Si 54%, N 42%"}, {"frequency_cm-1": 454, "symmetry": "B2g", "relative_intensity": null, "raman_active": true, "kinetic_energy": "N 59%, Si 29%"}, {"frequency_cm-1": 463, "symmetry": "Ag", "relative_intensity": null, "raman_active": true, "kinetic_energy": "N 65%, Si 32%"}, {"frequency_cm-1": 464, "symmetry": "B2u (∥ b)", "relative_intensity": 0, "raman_active": false, "kinetic_energy": "N 61%, Si 38%"}, {"frequency_cm-1": 480, "symmetry": "B3u (∥ a)", "relative_intensity": 12, "raman_active": false, "kinetic_energy": "Si 49%, N 47%"}, {"frequency_cm-1": 488, "symmetry": "B1g", "relative_intensity": null, "raman_active": true, "kinetic_energy": "N 57%, Si 41%"}, {"frequency_cm-1": 488, "symmetry": "B3g", "relative_intensity": null, "raman_active": true, "kinetic_energy": "N 71%, Si 26%"}, {"frequency_cm-1": 490, "symmetry": "B1u (∥ c)", "relative_intensity": 0, "raman_active": false, "kinetic_energy": "N 59%, Si 40%"}, {"frequency_cm-1": 504, "symmetry": "Au", "relative_intensity": null, "raman_active": false, "kinetic_energy": "N 63%, Si 36%"}, {"frequency_cm-1": 507, "symmetry": "B2g", "relative_intensity": null, "raman_active": true, "kinetic_energy": "N 69%, Si 28%"}, {"frequency_cm-1": 512, "symmetry": "B3u (∥ a)", "relative_intensity": 0, "raman_active": false, "kinetic_energy": "Si 54%, N 41%"}, {"frequency_cm-1": 521, "symmetry": "Ag", "relative_intensity": null, "raman_active": true, "kinetic_energy": "N 85%"}, {"frequency_cm-1": 526, "symmetry": "B2g", "relative_intensity": null, "raman_active": true, "kinetic_energy": "N 59%, Si 37%"}, {"frequency_cm-1": 530, "symmetry": "B3u (∥ a)", "relative_intensity": 0, "raman_active": false, "kinetic_energy": "Si 46%, N 43%"}, {"frequency_cm-1": 534, "symmetry": "B1u (∥ c)", "relative_intensity": 3, "raman_active": false, "kinetic_energy": "N 68%, Si 30%"}, {"frequency_cm-1": 552, "symmetry": "B2g", "relative_intensity": null, "raman_active": true, "kinetic_energy": "Si 61%, N 24%"}, {"frequency_cm-1": 560, "symmetry": "Ag", "relative_intensity": null, "raman_active": true, "kinetic_energy": "Si 77%, N 22%"}, {"frequency_cm-1": 573, "symmetry": "B3u (∥ a)", "relative_intensity": 0, "raman_active": false, "kinetic_energy": "Si 69%, N 29%"}, {"frequency_cm-1": 597, "symmetry": "Ag", "relative_intensity": null, "raman_active": true, "kinetic_energy": "Si 82%, N 17%"}, {"frequency_cm-1": 623, "symmetry": "B1g", "relative_intensity": null, "raman_active": true, "kinetic_energy": "N 48%, Si 31%, C 21%"}, {"frequency_cm-1": 629, "symmetry": "B3g", "relative_intensity": null, "raman_active": true, "kinetic_energy": "N 39%, Si 37%, C 24%"}, {"frequency_cm-1": 630, "symmetry": "B1u (∥ c)", "relative_intensity": 0, "raman_active": false, "kinetic_energy": "Si 71%, N 27%"}, {"frequency_cm-1": 642, "symmetry": "B2u (∥ b)", "relative_intensity": 0, "raman_active": false, "kinetic_energy": "N 47%, Si 29%, C 24%", "motion": "stretches Si–N"}, {"frequency_cm-1": 643, "symmetry": "Au", "relative_intensity": null, "raman_active": false, "kinetic_energy": "Si 38%, C 35%, N 27%"}, {"frequency_cm-1": 653, "symmetry": "B3u (∥ a)", "relative_intensity": 9, "raman_active": false, "kinetic_energy": "N 62%, Si 19%, C 18%"}, {"frequency_cm-1": 654, "symmetry": "Au", "relative_intensity": null, "raman_active": false, "kinetic_energy": "N 50%, Si 48%", "motion": "stretches Si–N"}, {"frequency_cm-1": 655, "symmetry": "Ag", "relative_intensity": null, "raman_active": true, "kinetic_energy": "C 40%, Si 33%, N 27%"}, {"frequency_cm-1": 661, "symmetry": "B2g", "relative_intensity": null, "raman_active": true, "kinetic_energy": "N 89%"}, {"frequency_cm-1": 669, "symmetry": "B3u (∥ a)", "relative_intensity": 6, "raman_active": false, "kinetic_energy": "N 55%, C 26%, Si 19%"}, {"frequency_cm-1": 671, "symmetry": "B1u (∥ c)", "relative_intensity": 6, "raman_active": false, "kinetic_energy": "C 55%, N 24%, Si 21%"}, {"frequency_cm-1": 677, "symmetry": "B1u (∥ c)", "relative_intensity": 3, "raman_active": false, "kinetic_energy": "N 65%, Si 31%"}, {"frequency_cm-1": 678, "symmetry": "B2u (∥ b)", "relative_intensity": 0, "raman_active": false, "kinetic_energy": "Si 47%, N 33%, C 19%"}, {"frequency_cm-1": 683, "symmetry": "Ag", "relative_intensity": null, "raman_active": true, "kinetic_energy": "N 72%"}, {"frequency_cm-1": 687, "symmetry": "B1g", "relative_intensity": null, "raman_active": true, "kinetic_energy": "Si 52%, N 48%", "motion": "stretches Si–N"}, {"frequency_cm-1": 691, "symmetry": "B2g", "relative_intensity": null, "raman_active": true, "kinetic_energy": "C 41%, Si 35%, N 24%"}, {"frequency_cm-1": 697, "symmetry": "B3u (∥ a)", "relative_intensity": 97, "raman_active": false, "kinetic_energy": "N 56%, Si 31%", "motion": "stretches Si–N"}, {"frequency_cm-1": 697, "symmetry": "B1u (∥ c)", "relative_intensity": 0, "raman_active": false, "kinetic_energy": "N 47%, Si 41%", "motion": "stretches Si–N"}, {"frequency_cm-1": 701, "symmetry": "B2g", "relative_intensity": null, "raman_active": true, "kinetic_energy": "N 51%, Si 47%", "motion": "stretches Si–N"}, {"frequency_cm-1": 707, "symmetry": "Ag", "relative_intensity": null, "raman_active": true, "kinetic_energy": "N 55%, Si 33%", "motion": "stretches Si–N"}, {"frequency_cm-1": 709, "symmetry": "B3g", "relative_intensity": null, "raman_active": true, "kinetic_energy": "Si 54%, N 33%", "motion": "stretches Si–N"}, {"frequency_cm-1": 718, "symmetry": "B3g", "relative_intensity": null, "raman_active": true, "kinetic_energy": "C 46%, Si 37%, N 16%"}, {"frequency_cm-1": 720, "symmetry": "B1g", "relative_intensity": null, "raman_active": true, "kinetic_energy": "C 60%, Si 27%"}, {"frequency_cm-1": 727, "symmetry": "B2u (∥ b)", "relative_intensity": 100, "raman_active": false, "kinetic_energy": "Si 44%, C 38%, N 18%"}, {"frequency_cm-1": 728, "symmetry": "Au", "relative_intensity": null, "raman_active": false, "kinetic_energy": "C 44%, Si 39%, N 17%"}, {"frequency_cm-1": 729, "symmetry": "B3u (∥ a)", "relative_intensity": 0, "raman_active": false, "kinetic_energy": "Si 48%, N 48%", "motion": "stretches Si–N"}, {"frequency_cm-1": 736, "symmetry": "Ag", "relative_intensity": null, "raman_active": true, "kinetic_energy": "Si 52%, N 42%", "motion": "stretches Si–N"}, {"frequency_cm-1": 751, "symmetry": "Ag", "relative_intensity": null, "raman_active": true, "kinetic_energy": "N 44%, Si 32%, C 24%"}, {"frequency_cm-1": 757, "symmetry": "B2g", "relative_intensity": null, "raman_active": true, "kinetic_energy": "N 75%, Si 17%"}, {"frequency_cm-1": 759, "symmetry": "B1u (∥ c)", "relative_intensity": 15, "raman_active": false, "kinetic_energy": "N 72%, Si 20%"}, {"frequency_cm-1": 767, "symmetry": "B1u (∥ c)", "relative_intensity": 59, "raman_active": false, "kinetic_energy": "N 49%, Si 37%", "motion": "stretches Si–N"}, {"frequency_cm-1": 799, "symmetry": "B3u (∥ a)", "relative_intensity": 5, "raman_active": false, "kinetic_energy": "C 47%, N 31%, Si 21%"}, {"frequency_cm-1": 807, "symmetry": "Ag", "relative_intensity": null, "raman_active": true, "kinetic_energy": "C 78%, N 17%"}, {"frequency_cm-1": 815, "symmetry": "B3u (∥ a)", "relative_intensity": 0, "raman_active": false, "kinetic_energy": "C 54%, N 24%, Si 22%"}, {"frequency_cm-1": 825, "symmetry": "B2g", "relative_intensity": null, "raman_active": true, "kinetic_energy": "C 43%, N 35%, Si 22%"}, {"frequency_cm-1": 826, "symmetry": "Au", "relative_intensity": null, "raman_active": false, "kinetic_energy": "N 75%, Si 24%", "motion": "stretches Si–N"}, {"frequency_cm-1": 827, "symmetry": "B3g", "relative_intensity": null, "raman_active": true, "kinetic_energy": "N 76%, Si 24%", "motion": "stretches Si–N"}, {"frequency_cm-1": 828, "symmetry": "B1g", "relative_intensity": null, "raman_active": true, "kinetic_energy": "N 76%, Si 23%", "motion": "stretches Si–N"}, {"frequency_cm-1": 832, "symmetry": "B1u (∥ c)", "relative_intensity": 5, "raman_active": false, "kinetic_energy": "C 70%, Si 17%"}, {"frequency_cm-1": 832, "symmetry": "B2u (∥ b)", "relative_intensity": 32, "raman_active": false, "kinetic_energy": "N 76%, Si 22%", "motion": "stretches Si–N"}, {"frequency_cm-1": 834, "symmetry": "B2g", "relative_intensity": null, "raman_active": true, "kinetic_energy": "C 38%, N 32%, Si 29%"}, {"frequency_cm-1": 861, "symmetry": "Ag", "relative_intensity": null, "raman_active": true, "kinetic_energy": "N 79%, Si 21%", "motion": "stretches Si–N"}, {"frequency_cm-1": 874, "symmetry": "B3g", "relative_intensity": null, "raman_active": true, "kinetic_energy": "N 77%, Si 22%", "motion": "stretches Si–N"}, {"frequency_cm-1": 876, "symmetry": "B2u (∥ b)", "relative_intensity": 10, "raman_active": false, "kinetic_energy": "N 76%, Si 23%", "motion": "stretches Si–N"}, {"frequency_cm-1": 881, "symmetry": "B3u (∥ a)", "relative_intensity": 26, "raman_active": false, "kinetic_energy": "N 84%", "motion": "stretches Si–N"}, {"frequency_cm-1": 882, "symmetry": "B1u (∥ c)", "relative_intensity": 57, "raman_active": false, "kinetic_energy": "N 75%, Si 22%", "motion": "stretches Si–N"}, {"frequency_cm-1": 886, "symmetry": "Au", "relative_intensity": null, "raman_active": false, "kinetic_energy": "N 77%, Si 18%", "motion": "stretches Si–N"}, {"frequency_cm-1": 887, "symmetry": "B1g", "relative_intensity": null, "raman_active": true, "kinetic_energy": "N 75%, Si 20%", "motion": "stretches Si–N"}, {"frequency_cm-1": 904, "symmetry": "B2g", "relative_intensity": null, "raman_active": true, "kinetic_energy": "N 66%, Si 22%", "motion": "stretches Si–N"}, {"frequency_cm-1": 922, "symmetry": "B3g", "relative_intensity": null, "raman_active": true, "kinetic_energy": "N 83%, Si 16%", "motion": "stretches Si–N"}, {"frequency_cm-1": 924, "symmetry": "B2u (∥ b)", "relative_intensity": 19, "raman_active": false, "kinetic_energy": "N 82%, Si 17%", "motion": "stretches Si–N"}, {"frequency_cm-1": 924, "symmetry": "Au", "relative_intensity": null, "raman_active": false, "kinetic_energy": "N 81%, Si 19%", "motion": "stretches Si–N"}, {"frequency_cm-1": 924, "symmetry": "Ag", "relative_intensity": null, "raman_active": true, "kinetic_energy": "N 84%, Si 16%", "motion": "stretches Si–N"}, {"frequency_cm-1": 924, "symmetry": "B1g", "relative_intensity": null, "raman_active": true, "kinetic_energy": "N 82%, Si 18%", "motion": "stretches Si–N"}, {"frequency_cm-1": 946, "symmetry": "B1u (∥ c)", "relative_intensity": 21, "raman_active": false, "kinetic_energy": "N 82%, Si 16%", "motion": "stretches Si–N"}, {"frequency_cm-1": 952, "symmetry": "B2g", "relative_intensity": null, "raman_active": true, "kinetic_energy": "N 73%, Si 24%", "motion": "stretches Si–N"}, {"frequency_cm-1": 990, "symmetry": "B3u (∥ a)", "relative_intensity": 6, "raman_active": false, "kinetic_energy": "N 83%, Si 16%", "motion": "stretches Si–N"}, {"frequency_cm-1": 1000, "symmetry": "Ag", "relative_intensity": null, "raman_active": true, "kinetic_energy": "N 84%, Si 16%", "motion": "stretches Si–N"}, {"frequency_cm-1": 1004, "symmetry": "B3u (∥ a)", "relative_intensity": 10, "raman_active": false, "kinetic_energy": "N 78%, Si 22%", "motion": "stretches Si–N"}, {"frequency_cm-1": 1007, "symmetry": "B1u (∥ c)", "relative_intensity": 4, "raman_active": false, "kinetic_energy": "N 81%, Si 18%", "motion": "stretches Si–N"}, {"frequency_cm-1": 1033, "symmetry": "B2g", "relative_intensity": null, "raman_active": true, "kinetic_energy": "N 80%, Si 20%", "motion": "stretches Si–N"}]}}, "structure": {"cell": {"a": 10.179, "b": 6.014, "c": 10.551}, "sites": [["La", "4c", 0.05, 0.25, 0.1047], ["La", "4c", 0.4089, 0.25, 0.0612], ["Si", "4c", 0.0172, 0.25, 0.7399], ["Si", "4c", 0.2972, 0.25, 0.5758], ["Si", "8d", 0.2275, 0.0037, 0.3305], ["C", "4c", 0.2047, 0.25, 0.7369], ["N", "4c", 0.2693, 0.25, 0.2545], ["N", "4c", 0.4648, 0.25, 0.6069], ["N", "8d", 0.0548, 0.5206, 0.3335], ["N", "8d", 0.2225, 0.51, 0.9871]], "relaxed_in": "r²SCAN", "starting_structure": "a calculated one from the Materials Project"}, "ground_state": {"method": "r²SCAN", "program": "dft", "energy_above_hull_meV_per_atom": 0, "magnetic_order": "none"}, "notes_on_the_results": {"notes": ["The second strongest line, at 697 cm⁻¹, is 97% as strong as the strongest, so a small error could make them change places. No line or strength counts as a value, since the structure is unstable.", "The Born charges, as means over directions and each element's atoms, are 4.26 for La, 3.05 for Si, −2.49 for C and −3.04 for N. A line's dipole needn't follow from the mean Born charges, since their principal values run from −3.73 to −2.29 for N.", "An imaginary frequency means that in r²SCAN the crystal would distort along that vibration. Moving the atoms along the vibration at 91i cm⁻¹ would lower the space group to P2_1/c."]}, "run_times": {"this_property": ["r²SCAN DFPT Γ-point phonons, permittivity and Born charges with their ground state (52 atoms, 24 k-points, further k-points of its own for the field's response): 4.1 min on 16 vCPUs (Intel Xeon)."]}}